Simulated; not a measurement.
{"formula": "Tb3Tl5", "space_group": "Cmcm", "property": "surface energy and work function", "of": {"face": "(1 1 1)", "termination": "Tb, with Tb at 0.39 Å and 2 Tl at 0.56 Å beneath it as cut"}, "method": {"name": "r²SCAN on a slab", "program": "our DFT code", "known_error": "In our r²SCAN tests, work functions were 0.2 eV too low on average and up to 0.7 (37 faces of 16 crystals), and five elements' mean surface energies within 21% of measurement; compounds' are untested."}, "notes": ["The surface stress is rough: in our test on one face of a metal, it went from 0.8 to 1.9 N/m with the mesh and the thickness.", "The cut breaks 20.3 Tb–Tl (3.09 to 3.54 Å) and 3.8 Tl–Tl (3.28 to 3.29 Å) bonds per nm², for the two new faces together.", "The slab is bare and stoichiometric. A learned potential (PET-OMat) chose its cut and starting positions, from which r²SCAN relaxed it, with its middle held. A reconstruction may have been missed, and no other thickness was tried.", "The values leave out spin–orbit coupling.", "The remaining notes are on the crystal's structure and ground state.", "Tb is calculated as trivalent, with its 4f electrons held in the core, so their moment and levels are left out. Its PAW file is pslibrary's, regenerated with an added f projector that was set by agreement with VASP.", "The ground state's values with spin–orbit coupling are our DFT code's without it, plus the changes that VASP finds in r²SCAN, since our DFT code can't add it with our PAW files that hold 4f electrons in the core."], "structure": {"cell": {"a": 10.028, "b": 8.118, "c": 10.469}, "sites": [["Tb", "4c", 0, 0.1184, 0.25], ["Tb", "8e", 0.2954, 0, 0], ["Tl", "4c", 0, 0.505, 0.25], ["Tl", "8f", 0, 0.1956, 0.5389], ["Tl", "8g", 0.22, 0.7928, 0.25]], "relaxed_in": "r²SCAN", "starting_structure": "a calculated one from the Materials Project", "slab": {"atoms": 32, "thickness_A": 10.8, "surface_cell": {"a": 6.45, "b": 12.3, "gamma": 83.7}}}, "values": {"surface_energy_J_per_m2": 0.8, "work_function_eV": 3.5, "tensile_surface_stress_averaged_over_directions_N_per_m": 1.2, "outer_atoms_move_out_from_slab_middle_A": {"Tb": -0.17}}, "ground_state": {"method": "r²SCAN", "program": "our DFT code", "energy_above_hull_meV_per_atom": 0, "magnetic_order_without_4f_moments": "none"}, "notes_on_the_results": {"notes": ["Another cut of this face gives 0.78 J/m²."]}, "run_times": {"this_property": ["The learned potential PET-OMat, first guess at the structure, which DFT may not use (16 atoms): 7 s on 4 vCPUs (AMD EPYC).", "The learned potential PET-OMat, screening and relaxations of candidate slabs, 3 runs (at most 112 atoms): from 32 s (1 face) to 4.1 min (12 faces) on 16 vCPUs, summing to 6.0 min.", "Our DFT code, r²SCAN relaxation in a fixed cell, 5 runs (cell with vacuum, 6 steps): from 30 s (16 atoms, 36 k-points) to 2.2 min (32 atoms, 18 k-points) on 16 vCPUs (Intel Xeon), summing to 7.7 min.", "Our DFT code, r²SCAN single point, 8 runs: from 27 s (16 atoms, 567 k-points) to 2.2 min (32 atoms, 45 k-points, cell with vacuum) on 16 vCPUs, summing to 11 min.", "Together these used 6.6 vCPU-hours.", "These runs were for 5 cuts of its faces together."]}}